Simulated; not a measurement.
{"formula": "CuTaS3", "space_group": "Pnma", "property": "phonon spectrum", "method": {"name": "harmonic phonons by finite displacements in r²SCAN", "program": "The DFT code for the forces and phonopy 4.13 for the interpolation, with our own scripts for the force constants and sums", "known_error": "In our tests of r²SCAN on insulators without moments, the highest optical frequency at Γ, without any longitudinal shift, was typically 1.3% from the measured one (91 crystals) and the entropy at 298 K 1.2% (62), with nine in ten within about 6 and 4%, but one soft polar mode was 30% too low."}, "notes": ["The force constants are from frozen waves at 8 distinct wavevectors, on a superlattice that is at least 7 Å across.", "The LO–TO splitting is from Born charges and ε∞ found by perturbation theory with r²SCAN.", "The optical frequencies at Γ are without the shift of the longitudinal modes.", "On a superlattice under 10 Å across the displacements may be off by 5% or more, since it has few of the long waves on which they rest.", "The sums over the modes are given whether or not the crystal survives to each temperature, and leave out anharmonicity and thermal expansion.", "An instability between the calculated wavevectors could be missed, as could a weak one to a uniform strain.", "The Debye temperature is that of a Debye spectrum with the same mean frequency, and can lie far from the usual one, which rests on the sound waves.", "The dispersion's lines are in the reciprocal axes of the conventional cell, and run from Γ up to the wave that doubles the primitive cell. A point with * is interpolated, which is least sure for the lowest branches, and can make a real mode imaginary. At ζ = 0 the longitudinal modes have their shift for that direction. On a superlattice under 10 Å across, a low mode with * can be off by half or more, as one was in our test of HfVGe.", "Wavevectors q are in the reciprocal axes of the conventional cell.", "The values leave out spin–orbit coupling.", "The remaining notes are on the crystal's structure and ground state.", "r²SCAN puts Cu's and Ag's filled d levels too high, so such a compound's gap is typically 0.6 to 1.1 eV too narrow, and can close."], "structure": {"cell": {"a": 9.555, "b": 3.509, "c": 11.871}, "sites": [["Cu", "4c", 0.2289, 0.25, 0.2138], ["Ta", "4c", 0.3937, 0.25, 0.8679], ["S", "4c", 0.2765, 0.25, 0.4011], ["S", "4c", 0.4196, 0.25, 0.0985], ["S", "4c", 0.4164, 0.25, 0.6765]], "relaxed_in": "r²SCAN", "starting_structure": "a measured one from the Crystallography Open Database"}, "values": {"has_imaginary_modes": false, "highest_frequency_cm-1": 433, "optical_frequencies_at_gamma_cm-1": [31, 45, 45, 56, 59, 69, 76, 82, 84, 98, 99, 99, 99, 100, 105, 108, 121, 159, 162, 165, 167, 171, 179, 209, 211, 229, 233, 233, 238, 254, 256, 257, 266, 267, 268, 268, 269, 270, 272, 276, 277, 277, 277, 277, 280, 343, 351, 351, 352, 375, 376, 379, 381, 423, 424, 428, 430], "highest_longitudinal_frequency_at_gamma_cm-1": 433, "frequencies_at_zone_boundary_cm-1": {"q = (0, 0, 1/2)": [27, 27, 30, 30, 45, 45, 54, 54, 60, 60, 88, 88, 99, 99, 99, 99, 105, 105, 111, 111, 165, 165, 167, 167, 171, 171, 210, 210, 231, 231, 236, 236, 256, 256, 266, 266, 267, 267, 270, 270, 271, 271, 276, 276, 277, 277, 278, 278, 347, 347, 351, 351, 376, 376, 380, 380, 425, 425, 432, 432], "q = (1/2, 0, 1/2)": [31, 31, 32, 32, 51, 51, 52, 52, 64, 64, 83, 83, 99, 99, 99, 99, 104, 104, 112, 112, 164, 164, 165, 165, 172, 172, 210, 210, 232, 232, 235, 235, 256, 256, 262, 262, 267, 267, 269, 269, 269, 269, 277, 277, 277, 277, 277, 277, 347, 347, 351, 351, 376, 376, 382, 382, 427, 427, 427, 427], "q = (1/2, 0, 0)": [32, 32, 40, 40, 51, 51, 53, 53, 57, 57, 86, 86, 97, 97, 98, 98, 100, 100, 118, 118, 160, 160, 165, 165, 175, 175, 210, 210, 231, 231, 235, 235, 257, 257, 262, 262, 267, 267, 269, 269, 270, 270, 277, 277, 277, 277, 278, 278, 349, 349, 353, 353, 375, 375, 382, 382, 424, 424, 428, 428], "q = (0, 1/2, 0)": [69, 69, 71, 71, 95, 95, 98, 98, 105, 105, 108, 108, 122, 122, 134, 134, 135, 135, 150, 150, 155, 155, 168, 168, 227, 227, 231, 231, 243, 243, 245, 245, 253, 253, 256, 256, 278, 278, 281, 281, 308, 308, 310, 310, 337, 337, 337, 337, 343, 343, 344, 344, 363, 363, 366, 366, 413, 413, 415, 415], "q = (0, 1/2, 1/2)": [69, 69, 72, 72, 95, 95, 98, 98, 106, 106, 108, 108, 121, 121, 131, 131, 138, 138, 149, 149, 155, 155, 168, 168, 227, 227, 232, 232, 243, 243, 245, 245, 254, 254, 255, 255, 276, 276, 282, 282, 308, 308, 310, 310, 337, 337, 337, 337, 343, 343, 345, 345, 364, 364, 366, 366, 413, 413, 415, 415], "q = (1/2, 1/2, 0)": [71, 71, 71, 71, 97, 97, 97, 97, 106, 106, 106, 106, 129, 129, 129, 129, 139, 139, 139, 139, 164, 164, 164, 164, 229, 229, 229, 229, 245, 245, 245, 245, 255, 255, 255, 255, 279, 279, 279, 279, 309, 309, 309, 309, 338, 338, 338, 338, 344, 344, 344, 344, 364, 364, 364, 364, 414, 414, 414, 414], "q = (1/2, 1/2, 1/2)": [71, 71, 71, 71, 96, 96, 96, 96, 107, 107, 107, 107, 130, 130, 130, 130, 138, 138, 138, 138, 163, 163, 163, 163, 229, 229, 229, 229, 244, 244, 244, 244, 255, 255, 255, 255, 279, 279, 279, 279, 309, 309, 309, 309, 338, 338, 338, 338, 344, 344, 344, 344, 364, 364, 364, 364, 414, 414, 414, 414]}, "dispersion_cm-1": {"(ζ, 0, 0)": {"ζ = 0": [0, 0, 0, 31, 45, 45, 56, 59, 69, 76, 82, 84, 99, 99, 99, 99, 100, 105, 108, 121, 159, 162, 165, 167, 171, 179, 209, 211, 229, 233, 233, 238, 256, 257, 259, 266, 267, 268, 268, 269, 271, 272, 276, 277, 277, 277, 277, 279, 351, 351, 351, 352, 375, 376, 379, 381, 423, 424, 428, 430], "ζ = 1/4*": [18, 22, 29, 39, 41, 47, 55, 57, 63, 72, 83, 87, 96, 99, 99, 99, 100, 101, 114, 120, 159, 163, 164, 166, 172, 178, 210, 211, 230, 232, 234, 237, 257, 257, 260, 265, 266, 267, 268, 269, 270, 271, 277, 277, 277, 277, 277, 279, 349, 350, 352, 353, 375, 375, 381, 381, 423, 424, 428, 429], "ζ = 1/2": [32, 32, 40, 40, 51, 51, 53, 53, 57, 57, 86, 86, 97, 97, 98, 98, 100, 100, 118, 118, 160, 160, 165, 165, 175, 175, 210, 210, 231, 231, 235, 235, 257, 257, 262, 262, 267, 267, 269, 269, 270, 270, 277, 277, 277, 277, 278, 278, 349, 349, 353, 353, 375, 375, 382, 382, 424, 424, 428, 428]}, "(0, ζ, 0)": {"ζ = 0": [0, 0, 0, 31, 45, 45, 56, 59, 69, 76, 82, 84, 99, 99, 99, 100, 105, 107, 108, 121, 159, 162, 165, 171, 179, 209, 211, 229, 233, 233, 236, 238, 254, 256, 257, 266, 267, 268, 268, 271, 272, 276, 276, 277, 277, 277, 279, 294, 343, 351, 351, 351, 375, 375, 379, 381, 423, 424, 428, 430], "ζ = 1/4*": [54, 57, 63, 67, 78, 81, 86, 90, 94, 96, 99, 99, 105, 109, 109, 118, 128, 134, 139, 143, 154, 160, 167, 171, 224, 227, 232, 234, 238, 246, 246, 250, 255, 256, 258, 259, 270, 271, 274, 277, 292, 293, 294, 294, 301, 304, 306, 312, 340, 344, 347, 349, 367, 368, 370, 373, 417, 418, 419, 421], "ζ = 1/2": [69, 69, 71, 71, 95, 95, 98, 98, 105, 105, 108, 108, 122, 122, 134, 134, 135, 135, 150, 150, 155, 155, 168, 168, 227, 227, 231, 231, 243, 243, 245, 245, 253, 253, 256, 256, 278, 278, 281, 281, 308, 308, 310, 310, 337, 337, 337, 337, 343, 343, 344, 344, 363, 363, 366, 366, 413, 413, 415, 415]}, "(0, 0, ζ)": {"ζ = 0": [0, 0, 0, 31, 45, 45, 56, 59, 69, 77, 82, 84, 99, 99, 99, 99, 100, 105, 108, 121, 159, 162, 165, 167, 171, 179, 209, 211, 229, 233, 234, 238, 254, 256, 266, 266, 267, 268, 269, 270, 271, 272, 276, 277, 277, 277, 277, 279, 343, 351, 351, 351, 375, 376, 379, 381, 423, 428, 430, 433], "ζ = 1/4*": [14, 17, 23, 33, 37, 50, 56, 56, 65, 66, 86, 89, 99, 99, 99, 100, 100, 106, 107, 118, 162, 163, 166, 167, 170, 177, 210, 211, 230, 232, 235, 237, 255, 256, 266, 266, 266, 267, 270, 270, 270, 272, 276, 277, 277, 277, 277, 279, 344, 350, 351, 351, 376, 376, 380, 381, 424, 427, 431, 433], "ζ = 1/2": [27, 27, 30, 30, 45, 45, 54, 54, 60, 60, 88, 88, 99, 99, 99, 99, 105, 105, 111, 111, 165, 165, 167, 167, 171, 171, 210, 210, 231, 231, 236, 236, 256, 256, 266, 266, 267, 267, 270, 270, 271, 271, 276, 276, 277, 277, 278, 278, 347, 347, 351, 351, 376, 376, 380, 380, 425, 425, 432, 432]}}, "density_of_states": {"bin_width_cm-1": 25, "percent_of_modes": [0, 2, 8, 9, 9, 6, 7, 1, 1, 11, 11, 9, 4, 8, 6, 2, 6, 1]}, "mean_frequency_cm-1": 224, "mean_frequency_by_element_cm-1": {"Cu": 153, "Ta": 129, "S": 280}, "debye_temperature_of_the_mean_frequency_K": 430, "widest_gap_cm-1": 31, "branch_groups": [{"branches": 52, "range_cm-1": [0, 353], "kinetic_energy_percent": {"S": 55, "Cu": 23, "Ta": 22}}, {"branches": 4, "range_cm-1": [363, 382], "kinetic_energy_percent": {"S": 92}}, {"branches": 4, "range_cm-1": [413, 433], "kinetic_energy_percent": {"S": 89}}], "zero_point_energy_meV_per_atom": 41.7, "vibrational_free_energy_meV_per_atom": {"50 K": 41, "100 K": 38, "200 K": 23, "298 K": -2, "600 K": -119, "1000 K": -333}, "vibrational_entropy_J_per_K_mol_atoms": {"50 K": 2.9, "100 K": 8.8, "200 K": 20.0, "298 K": 28.4, "600 K": 44.8, "1000 K": 57.3}, "isochoric_heat_capacity_J_per_K_mol_atoms": {"50 K": 5.4, "100 K": 12.2, "200 K": 19.7, "298 K": 22.2, "600 K": 24.2, "1000 K": 24.7}, "isochoric_specific_heat_at_298_K_J_per_g_K": 0.327, "mean_on_site_force_constant_N_per_m": {"Cu": 108, "Ta": 259, "S": 163}, "rms_displacement_along_one_axis_at_298_K_Å": {"Cu": 0.101, "Ta": 0.082, "S": 0.088}, "rms_displacement_along_one_axis_at_0_K_Å": {"Cu": 0.047, "Ta": 0.032, "S": 0.048}, "rms_displacement_by_axis_at_298_K_Å": {"Cu": {"a": 0.103, "b": 0.102, "c": 0.097}, "Ta": {"a": 0.092, "b": 0.072, "c": 0.082}, "S": {"a": 0.091, "b": 0.084, "c": 0.09}}}, "ground_state": {"method": "r²SCAN", "program": "dft", "energy_above_hull_meV_per_atom": 0, "magnetic_order": "none"}, "notes_on_the_results": {"notes": ["The zone's boundary is listed only where a wave doubles the cell. The softest mode there has 57% of its kinetic energy on Ta, 25% on S and 18% on Cu, and moves the atoms mostly along b."]}, "run_times": {"this_property": ["r²SCAN single point, 83 runs: from 9 s (20 atoms, 160 k-points) to 1.7 min (40 atoms, 80 k-points) on 16 vCPUs, summing to 94 min.", "r²SCAN DFPT permittivity and Born charges with their ground state (20 atoms, 96 k-points, 480-point k-mesh for the density and further k-points of its own for the field's response): 5.1 min on 16 vCPUs (AMD EPYC).", "phonopy, phonon spectrum and thermal properties from given force constants (20 atoms): 4 s on 4 vCPUs (AMD EPYC).", "phonopy, phonon density of states from given force constants (20 atoms): 2 s on 4 vCPUs (AMD EPYC).", "phonopy, phonon dispersion from given force constants (20 atoms): 2 s on 4 vCPUs (AMD EPYC).", "Together these used 27 vCPU-hours."]}}